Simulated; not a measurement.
{"formula": "LaAgTeSe", "space_group": "P2_1/c", "property": "large polarons", "method": {"name": "r²SCAN+rVV10, by Fröhlich's model and Feynman's solution of it, from the band masses, the Born charges and the vibrations at Γ, with the response to a field in r²SCAN", "program": "dft", "known_error": "In our tests on six simple semiconductors and halides, the electrons' coupling lay within 20% of the value that follows from measurements in five (listed by Devreese, arXiv:cond-mat/0004497) and was half of it in CuCl (whose measured phonon we took from memory), and holes, edges of d or f bands and compounds of Pb, Bi or Po weren't tested."}, "notes": ["Spin–orbit coupling is left out. Where an edge is made of the levels of Te or Se, other than s levels, it can change that carrier's mass severalfold, and the other values change with the mass.", "Masses are in electron masses, at the polar phonons' energy from each band edge, and α is the Fröhlich coupling. The model leaves out short-range forces, which can trap a carrier whatever its α.", "The remaining notes are on the crystal's structure and ground state.", "r²SCAN+rVV10 puts Cu's and Ag's filled d levels too high, so such a compound's gap is typically 0.6 to 1.1 eV too narrow, and can close.", "With spin–orbit coupling a gap in r²SCAN+rVV10 is usually too narrow, so it needn't be nearer the real one than the gap without."], "caution": "Some of these results are doubtful; see the notes after them.", "values": {"electron_frohlich_coupling": 0.863, "electron_polaron_binding_meV": 16, "electron_polaron_mass_m_e": 0.4, "hole_frohlich_coupling": 0.875, "hole_polaron_binding_meV": 17, "hole_polaron_mass_m_e": 0.4, "mean_longitudinal_polar_phonon_meV": 19}, "structure": {"cell": {"a": 6.791, "b": 7.99, "c": 7.862, "beta": 95.3}, "sites": [["Ag", "4e", 0.0506, 0.1728, 0.0324], ["La", "4e", 0.3396, 0.5331, 0.2164], ["Te", "4e", 0.1354, 0.5909, 0.7872], ["Se", "4e", 0.4269, 0.2273, 0.9965]], "relaxed_in": "r²SCAN+rVV10", "starting_structure": "a guess, made by putting other elements into another crystal's structure, and relaxing or resizing it with learned potentials"}, "ground_state": {"method": "r²SCAN+rVV10", "program": "dft", "energy_above_hull_meV_per_atom": 0, "magnetic_order": "none"}, "notes_on_the_results": {"notes": ["ε∞ is 10.40 and ε₀ is 21.8, and 1/ε∞ − 1/ε₀, as a mean over directions, is 0.0504. The longitudinal polar modes that screen most lie between 12 and 23 meV.", "Electrons, at Γ: the conductivity mass is 0.33, and α uses ⟨√m⟩² = 0.39. Summed over the polar modes, α is 0.86, and with a mean phonon of 19 meV the length √(ħ/2mω) is 22.8 Å. The polaron is bound by 16.4 meV, and its mass is 0.40. With the band's anisotropy, the coupling is taken to add to the polaron's mass as α = 1.02 would in a round band. By direction and band, the masses run from about 0.19 to 1.3 or more, so one mass stands for them only roughly.", "Holes, at Γ: the conductivity mass is 0.33, and α uses ⟨√m⟩² = 0.40. Summed over the polar modes, α is 0.87, and with a mean phonon of 19 meV the length √(ħ/2mω) is 22.3 Å. The polaron is bound by 16.8 meV, and its mass is 0.40. With the band's anisotropy, the coupling is taken to add to the polaron's mass as α = 1.11 would in a round band. By direction and band, the masses run from about 0.14 to 0.92 or more, so one mass stands for them only roughly.", "With so narrow a calculated gap, ε∞ and a light band's mass can be far off, and the polarons' values with them."]}, "run_times": {"this_property": ["r²SCAN+rVV10 finite-difference Γ-point phonons with their ground state (16 atoms, 60 k-points): 6.1 min on 16 vCPUs (Intel Xeon).", "r²SCAN DFPT permittivity and Born charges with their ground state (16 atoms, 60 k-points, 252-point k-mesh for the density and further k-points of its own for the field's response): 8.3 min on 16 vCPUs (Intel Xeon).", "r²SCAN+rVV10 single point with band energies (16 atoms, 60 k-points, bands at 105 k-points): 34 s on 16 vCPUs (Intel Xeon).", "Together these used 4.0 vCPU-hours."]}}